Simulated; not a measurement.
{"formula": "BiInO3", "space_group": "Pna2_1", "property": "point defect", "of": {"defect": "Sn on In's site"}, "method": {"name": "r²SCAN supercell at one k-point, searched from several starting structures in PBEsol, corrected for its size, and set against HSE06's band edges", "program": "VASP 6.6.1, with our DFT code for the band edges and the permittivity, and pydefect 0.10.1 for the correction", "known_error": "Twenty donors' levels were 0.15 eV from measured ones on average, but the seven deeper than 0.1 eV were 0.4 off and the worst 1.4; formation energies were 0.5 eV off for Schottky and Frenkel pairs, nearly all in halides, and a like calculation of neutral oxygen vacancies was 0.8 eV off."}, "notes": ["Charges from +1 to −1 were calculated, in a supercell of 80 atoms whose images lie 11.2 Å apart. There, at one mean-value k-point, away from Γ, VASP relaxed nine defect structures with PBEsol, and then, with r²SCAN, the best at each charge that the defect held. A relaxation stops, often at its first step in the second functional, once it is predicted to gain under 4 meV more in the first or 8 meV in the second, and that gain is counted. One that runs out of steps may have up to 50 meV left. The size correction (after Kumagai and Oba) uses a static permittivity of 18 to 79 by axis.", "Only the nearest neighbours are listed, so longer bonds may be left out. In such a compound of Bi, HSE06's gap may be too wide as well as too narrow, and the levels' depths err with it. The edges' error also passes into the formation energies of charged states, and of those with a shallow or localised carrier.", "The remaining notes are on the crystal's structure and ground state.", "With spin–orbit coupling a gap in r²SCAN is usually too narrow, so it needn't be nearer the real one than the gap without."], "caution": "Some of these results are doubtful; see the notes after them.", "values": {"host_band_gap_eV": 4.18, "stable_charges": [1], "further_charges_may_be_stable": true, "transition_levels": [], "formation_energy_with_fermi_level_at_valence_band_top_eV": {"+1": -1.92}, "formation_energy_with_fermi_level_in_mid_gap_eV": 0.17, "growth_for_these_energies": {"favours_the_defect": "most", "chemical_potentials_from_elements_at_0_K_eV": {"Sn": -1.5, "In": -1.42}, "in_equilibrium_with": ["the phases into which the crystal would decompose, in its place", "elemental Bi", "solid In₂O₃ from the Materials Project", "solid Bi₂Sn₂O₇ from OQMD"]}}, "structure": {"cell": {"a": 5.965, "b": 5.624, "c": 8.436}, "sites": [["Bi", "4a", 0.062, 0.0049, 0], ["In", "4a", 0.0023, 0.5023, 0.2208], ["O", "4a", 0.0457, 0.611, 0.4619], ["O", "4a", 0.1671, 0.163, 0.2254], ["O", "4a", 0.2045, 0.197, 0.6427]], "relaxed_in": "r²SCAN", "starting_structure": "a calculated one from the Materials Project"}, "ground_state": {"method": "r²SCAN", "program": "our DFT code", "energy_above_hull_meV_per_atom": 29, "magnetic_order": "none"}, "notes_on_the_results": {"notes": ["Aligned by the mean electrostatic potential, HSE06's valence-band top lies 0.54 eV below r²SCAN's, and its conduction-band bottom 0.18 eV above r²SCAN's, whose gap is 3.45 eV with the supercell's settings. These values leave out spin–orbit coupling, which narrows the ground state's gap by 0.41 eV. Unless it is said below, a deep level stays put while those edges move, so its depth changes by that edge's shift.", "At a charge of +1, it has 6 O at 2.06 to 2.18 Å, where In had 6 O at 2.14 to 2.29 Å. At a charge of −1, it has 6 O at 2.30 to 2.44 Å, where In had 6 O at 2.14 to 2.29 Å.", "These energies put the crystal 29 meV per atom above its competing phases of other formulas, which is within the functional's error, so it is taken as level with them, which narrows the chemical potentials' range or fixes them.", "The following capture's numbers are only for information, and aren't settled, since the energy of one of its two charges isn't. At a charge of 0 the defect can capture a hole from the valence-band top, which frees 3.46 eV. The atoms then move, by 5.4 amu^½ Å in mass-weighted distance, and give 1.36 eV to phonons, so the emission peaks at 2.11 eV. Of that relaxation, 0.30 eV is the correction for the cell's size, mostly for the ions' polarisation beyond it. The motion and its forces are only those within the cell. By the forces that set off that motion, the phonons' mean energy is 37 meV, and so the Huang–Rhys factor is 37. That makes the band 0.53 eV wide at half its height in the cold, and 0.67 eV at 300 K. The two states' parabolas cross 0.82 eV up, which is the classical barrier to capture without light. Any error in HSE06's gap passes into these energies. This capture is at the level (+1/0), 3.46 eV above the valence-band top and 0.71 eV below the conduction-band bottom. That isn't among the levels above, since the state at a charge of 0 misses being stable by 0.06 eV where it comes nearest. In that state the electron traps itself. 60% of its orbital is on one Bi, with 11% on one O nearby. The Bi's 5 bonds to O, of 2.25 to 2.58 Å, change by between −0.03 and +0.48 Å. The Bi moves 0.31 Å relative to those neighbours.", "At a charge of −1, but for the move of the conduction-band bottom to HSE06's, electrons are bound hardly more deeply than in the perfect crystal, if at all, and may lie on the host. So that charge isn't counted. Whether a charge more negative than +1 is stable isn't known, since that turns on an energy that this method can't give.", "These numbers aren't settled, and are only for information. With the Fermi level at the valence-band top, the formation energy came out at 1.54 eV at a charge of 0 and 4.89 eV at −1. Counted from the valence-band top, the runs put the level (+1/−1) at 3.41 eV.", "O₂ is taken as no richer than at 1000 K and 1 bar, and all else is at 0 K. With the Fermi level less than 1.92 eV above the valence-band top its energy is below zero, so it would form until it had pushed the Fermi level back.", "The remaining notes are on the crystal's structure and ground state.", "Without spin–orbit coupling, a wide gap in r²SCAN of an oxide of Bi is typically within about 10% of the measured edge of absorption."]}, "run_times": {"this_property": ["Our DFT code, r²SCAN single point (20 atoms, 36 k-points): 16 s on 4 vCPUs (AMD EPYC).", "Our DFT code, HSE06 single point with band energies (20 atoms, 24 k-points, bands at 7 k-points): 2.0 min on 16 vCPUs (AMD EPYC).", "Our DFT code, r²SCAN single point with band energies (20 atoms, 64 k-points, bands at 4 k-points): 19 s on 4 vCPUs (AMD EPYC).", "Our DFT code, r²SCAN DFPT Γ-point phonons, permittivity and Born charges with their ground state (20 atoms, 36 k-points, further k-points of its own for the field's response): 62 s on 16 vCPUs (AMD EPYC).", "pydefect, finite-size charge corrections, 17 runs: 2 to 3 s each on 4 vCPUs (AMD EPYC), summing to 40 s.", "Its runs, timed or not, include those on the perfect crystal, and any on an element, but not those behind its hull of competing phases."]}}